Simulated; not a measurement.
{"formula": "Bi5O7(NO3)", "space_group": "P2_1/c", "property": "point defect", "of": {"defect": "Pb on Bi's site", "site": ["Bi", "4e", 0.3018, 0.5613, 0.4132]}, "method": {"name": "HSE06 supercell at one k-point, with the atoms held where r²SCAN left them after a search in PBEsol, and corrected for its size", "program": "VASP 6.6.1, with our DFT code for the band gap and the permittivities, and pydefect 0.10.1 for the correction", "known_error": "Only two deep acceptors' levels were checked, which were 0.06 and 0.13 eV deeper than measured; it binds localised holes less deeply than our study in r²SCAN, by up to 2 eV in the widest gaps."}, "notes": ["This Pb has no valence electron left to give once the defect's charge is +1, so at +3 the further holes are on the host's atoms. Only the nearest neighbours are listed, so longer bonds may be left out.", "In such a compound of Bi, HSE06's gap may be too wide as well as too narrow, and the levels' depths err with it."], "caution": "Some of these results are doubtful; see the notes after them.", "values": {"host_band_gap_eV": 3.91, "stable_charges": null, "transition_levels": [{"charges": "+3/+2", "above_valence_band_eV": 0.25, "below_conduction_band_eV": 3.66}, {"charges": "+2/-1", "above_valence_band_eV": null, "below_conduction_band_eV": null}]}, "structure": {"cell": {"a": 8.644, "b": 23.362, "c": 5.559, "beta": 108.34}, "sites": [["Bi", "4e", 0.0013, 0.2014, 0.1984], ["Bi", "4e", 0.3018, 0.5613, 0.4132], ["Bi", "4e", 0.3476, 0.6879, 0.905], ["Bi", "4e", 0.3478, 0.189, 0.8778], ["Bi", "4e", 0.3622, 0.0615, 0.4013], ["N", "4e", 0.0035, 0.0741, 0.6867], ["O", "4e", 0.0692, 0.6105, 0.9789], ["O", "4e", 0.0685, 0.5302, 0.7821], ["O", "4e", 0.145, 0.7453, 0.6602], ["O", "4e", 0.1496, 0.083, 0.8171], ["O", "4e", 0.1596, 0.234, 0.6006], ["O", "4e", 0.2525, 0.641, 0.529], ["O", "4e", 0.3986, 0.1455, 0.5705], ["O", "4e", 0.4579, 0.5291, 0.7729], ["O", "4e", 0.4805, 0.7427, 0.7164], ["O", "4e", 0.4877, 0.5968, 0.2937]], "relaxed_in": "r²SCAN", "starting_structure": "a measured one from the Crystallography Open Database"}, "ground_state": {"method": "r²SCAN", "program": "our DFT code", "energy_above_hull_meV_per_atom": 0, "magnetic_order": "none"}, "notes_on_the_results": {"notes": ["Charges from +3 to −1 were calculated, in a supercell of 128 atoms whose images lie 8.7 Å apart. There, at one mean-value k-point, away from Γ, VASP relaxed 17 defect structures with PBEsol, and then, with r²SCAN, the best at each charge that the defect held. A relaxation stops, often at its first step in the second functional, once it is predicted to gain under 4 meV more in the first or 8 meV in the second, and that gain is counted. One that runs out of steps may have up to 50 meV left. The size correction (after Kumagai and Oba) uses a static permittivity of 18 to 24 by axis. Of three sites it is on the one that is lowest at a charge of −1, by 0.18 and 0.38 eV in PBEsol. Its other charges were started only there, and on another site its levels may differ. Of the five sites that Bi has, only three were calculated.", "VASP then ran HSE06 on six of the defect's structures and on the perfect cell, with the atoms held. Those are the states that were stable in r²SCAN or might become so, and the hybrid hasn't tested any other charge. The valence-band top is the perfect cell's highest level, moved by r²SCAN's step from its k-point to the true top, and the gap of 3.9 eV is HSE06's by our DFT code. These values leave out spin–orbit coupling, which narrows the ground state's gap by 0.06 eV.", "The study in r²SCAN has these doubts. The closed shell at a charge of +1 came out unstable beside a stable open one, from whose structure it wasn't started. So a lower form or spin of it may have been missed, and its energy and levels aren't settled. By this method a hole also traps itself in the perfect crystal, by 0.62 eV, so no more than the rest of its depth binds it to the defect. The hybrid ran only on its structures, so a level beside a charge of +1 isn't settled here either.", "As the Fermi level rises through the gap, the defect's charge seems to go from +3 to +2, then −1. (+3/+2) lies 0.25 eV above the valence-band top and 3.66 eV below the conduction-band bottom. (+2/−1) isn't settled, and came out 0.84 eV above the valence-band top and 3.08 eV below the conduction-band bottom. It takes more than one electron at once (negative U), and there the charge +1 lies 0.18 eV higher and 0 lies 0.15 eV higher.", "Counting from the valence-band top, the study from r²SCAN's energies, in the same gap, has (+2/0) at 0.74 eV; (0/−1) at 0.84 eV. That study's energy at a charge of 0 isn't plain r²SCAN's, whose self-interaction tends to spread a carrier. The trapped hole's energy is taken from its orbital, as calculated in the same structure without that carrier. Not all of that study's levels are settled.", "At a charge of −1, it has 3 O at 2.20 to 2.35 Å, where Bi had 3 O at 2.06 to 2.16 Å. At a charge of +2, with one unpaired electron and 86% of the atoms' spin on two O, it has 4 O at 2.21 to 2.65 Å, where Bi had 3 O at 2.06 to 2.16 Å, and lies 0.6 Å off the site, and one O atom has moved 1.4 Å off its site, and two O have formed a bond of 1.36 Å. At a charge of +3, it has 3 O at 2.21 to 2.36 Å, where Bi had 3 O at 2.06 to 2.16 Å.", "At a charge of +2, HSE06 leaves a force of 1.3 eV/Å, net of any in the perfect cell, on an atom, so that state might gain up to some tenths of an eV by relaxing. With self-interaction taken out, the study in r²SCAN traps a hole 0.84 eV from the valence-band top, at a charge of 0. Methods can differ by half an eV or more on such a carrier, even on one structure.", "Spin–orbit coupling is left out, and could move a level in the 6p shell of Pb by half an eV or more, though hardly one in its 6s shell. That near the valence-band top, and at so high a charge, (+3/+2) may not lie in the gap at all, given the error of the correction for the cell's size.", "The remaining notes are on the crystal's structure and ground state.", "Without spin–orbit coupling, a wide gap in r²SCAN of an oxide of Bi is typically within about 10% of the measured edge of absorption."]}, "run_times": {"this_property": ["Our DFT code, r²SCAN single point, 2 runs (64 atoms): 11 s (12 k-points) and 36 s (40 k-points) on 16 vCPUs (AMD EPYC).", "Our DFT code, HSE06 single point with band energies (64 atoms, 6 k-points, bands at 1 k-point): 5.1 min on 32 vCPUs (AMD EPYC).", "Our DFT code, r²SCAN single point with band energies (64 atoms, 20 k-points, bands at 4 k-points): 26 s on 16 vCPUs (AMD EPYC).", "Our DFT code, r²SCAN DFPT Γ-point phonons, permittivity and Born charges with their ground state (64 atoms, 12 k-points, further k-points of its own for the field's response): 8.8 min on 16 vCPUs (AMD EPYC).", "Our DFT code, r²SCAN DFPT Γ-point phonons with their ground state (64 atoms, 40 k-points): 58 min on 16 vCPUs (AMD EPYC).", "pydefect, finite-size charge corrections, 34 runs: 2 to 8 s each on 4 vCPUs, summing to 2.0 min.", "Its runs, timed or not, include those on the perfect crystal, and the semilocal search for the defect's structures."]}}